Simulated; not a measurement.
{"step": "CH3CHO* → CH3CO* + H*", "face": "Ir(100)", "about": "Part of a network of reactions for the thermal atomic layer deposition of Ir on itself. The slab was cut from the crystal at rev-vdW-DF2's lattice (a = 3.859 Å), and is 7.7 Å thick, with its lowest 60% of atoms held. In rev-vdW-DF2 its surface energy is 22% above that of the lowest face that was tried, (111). In rev-vdW-DF2's tests of this slab with Cl, CO and an adatom, a finer k-mesh than the energies' moved an energy of adsorption by up to 0.009 eV (0.5%), a wider cell (where the site was the same) by 0.02 eV (0.9%), and more held layers by 0.06 eV (3.3%), where the percentages are of those energies' mean size. This face is as it was cut. A real clean Ir(100) takes on a denser, nearly hexagonal top layer, which many adsorbates undo, and which wasn't calculated.", "method": "Plane-wave PAW DFT in our DFT code. rev-vdW-DF2 made the structures and vibrations, from starts that learned potentials proposed, and r²SCAN+rVV10, optB88-vdW and RPBE are single points on those structures. optB88-vdW is close kin to rev-vdW-DF2, so their agreement shows little, and RPBE has no dispersion, so it binds large fragments too weakly. A star marks what is adsorbed. Each fragment is alone in its cell on a clean face, where a film that grows is crowded and rough. Energies are electronic, with no zero-point energy unless they say so. The slab is Ir80, with its lowest 48 atoms held, in a cell of 1.19 nm² by 25 Å, with a dipole correction. Its k-mesh is 2×2 shifted for structures and 3×3 shifted for energies, which are extrapolated from a Gaussian smearing of 0.2 eV. Each energy had a search for lower electronic states. rev-vdW-DF2's also tested for a magnet, and the other methods have spin only where it found one. Wavenumbers are with the slab held still, so by the reduced mass the stretch of a bond to one of its atoms is too low, by up to about half where that atom is much the lighter. Reactants and products are each at their lowest found, and apart, from runs that aren't among those timed here. Free molecules and solids were relaxed in rev-vdW-DF2 too, in cells and meshes of their own, and each method has one cutoff for them and the slab. Atoms count as bonded within 1.22 times the sum of their covalent radii plus 0.1 Å, and hollows of different stacking aren't told apart.", "search": "The learned potential PET-MAD began 18 scans and 40 guesses with the bonds half made, and refined the lowest, which it also tried at 24 other places. Another learned potential climbed from 32 copies of the lowest tops. DFT tried 2 of the lowest paths, and a lower one may exist. Moves between sites and conformers are taken to be faster than the step. One calculator jumped between all these structures, which is the likely cause of any warning on its trajectory's energy.", "known_errors": ["Against 15 barriers of small molecules on Ru, Rh, Ir and NiAl, derived from measurements (three are those of functionals that match molecular beams, one of them RPBE), the mean absolute error was 0.41 eV (46% of the mean size) in rev-vdW-DF2, 0.50 (55%) in r²SCAN+rVV10, 0.35 (39%) in optB88-vdW and 0.16 (18%) in RPBE. On average rev-vdW-DF2 put the 7 from the gas 0.56 eV (77%) too low, the 5 splittings on the surface 0.29 eV (31%) too low and the 3 recombinations 0.28 eV (22%) too high. In rev-vdW-DF2, 29 differences between them of over 0.2 eV (0.87 on average) were 58% off, and 86% had the right sign. So rev-vdW-DF2 missed our pass mark (0.2 eV and 25%, with differences under 50% off and 85% right in sign). RPBE met it. Trends between faces are barely tested. No measured case had a halogen, a precursor or a large ligand, or was on Mo or a silicide.", "A random 162 steps were searched again on PET-MAD alone, about three times as hard and from another seed. In rev-vdW-DF2 its top was over 0.1 eV lower (about 14% of a typical barrier) in 24, and that much higher in 11. Only 10 of the lower ones were converged saddles that lead to the products, and those were at most 0.5 eV lower.", "As a test of the program alone, VASP made r²SCAN+rVV10 single points on the same structures for 1099 steps of smaller fragments without spin. Its barriers differed from our DFT code's by a mean 0.004 eV (0.6% of their mean size), and by at most 0.03."], "outcome": "On the lowest proposed path DFT found no saddle, and its start relaxed straight to the products. The top is no stationary point: DFT relaxed it with its reacting coordinates held where PET-MAD's path was highest, and with springs on any other bond within the adsorbate that was about to part.", "reaction_energy_eV": {"rev-vdW-DF2": -1.01, "r²SCAN+rVV10": -1.19, "optB88-vdW": -0.92, "RPBE": -0.84, "range": "0.35 eV, 35% of their mean size (0.27 eV without RPBE)", "signs": "agree"}, "in_rev-vdW-DF2": {"apart": {"CH3CHO*": "C to 1 Ir; O to 1 Ir", "CH3CO*": "C to 2 Ir; O to 2 Ir", "H*": "H to 2 Ir"}, "along_the_path": {"top": {"eV_against_the_top_on_the_structures_mesh": 0.0, "parting_C5–H6_Å": 1.37, "bonded": "C to 2 Ir; H to 1 Ir; O to 2 Ir"}, "after": {"eV_against_the_top_on_the_structures_mesh": -0.85, "parting_C5–H6_Å": 2.9, "bonded": "C to 2 Ir; H to 2 Ir; O to 2 Ir"}}, "at_the_top": {"bonds_to_the_slab_Å": {"C5–Ir(s)": [2.1, 2.28], "H6–Ir(s)": [1.68], "O7–Ir(s)": [2.15, 2.15]}, "own_bonds_Å": {"C1–H2": 1.1, "C1–H3": 1.1, "C1–H4": 1.1, "C1–C5": 1.52, "C5–H6": 1.37, "C5–O7": 1.42}, "bader_charge_e": -0.49, "bader_charges_e": {"C1": 0.04, "H2": 0.04, "H3": 0.04, "H4": 0.03, "C5": 0.28, "H6": 0.0, "O7": -0.92}, "work_function_eV": {"clean": 5.81, "with_it": 5.31}, "d_band_centre_of_the_bonded_atoms_when_clean_eV": -2.02, "largest_move_of_a_slab_atom_Å": 0.11, "wavenumbers_cm-1": "149i 166 224 250 303 328 399 497 687 737 817 995 1031 1050 1342 1412 1420 1899 2930 3003 3038", "structure_Å": "C1 0.00 0.00 2.98; H2 1.01 0.38 3.22; H3 0.00 -1.10 3.03; H4 -0.71 0.40 3.73; C5 -0.39 0.46 1.59; H6 -1.67 0.01 1.72; O7 -0.49 1.87 1.55; Ir(s) -1.91 -0.33 0.08; Ir(s) 0.85 -0.28 0.06; Ir(s) -1.91 2.46 0.05; Ir(s) 0.93 2.46 0.05"}}, "notes": ["Another path has a saddle in rev-vdW-DF2, at +0.20 eV from this top.", "No barrier was sought between the gas and its adsorbed state.", "In rev-vdW-DF2, r²SCAN+rVV10, optB88-vdW the top lies below the reactants or the products, so the barrier is at least the rise to the higher of those."], "run_times": ["a search for a fragment's poses with the learned potential PET-MAD (87 atoms): 577 s on 16 vCPUs (Intel Xeon).", "a search for a step's saddles with the learned potential PET-MAD (87 atoms): 1,258 s on 16 vCPUs (AMD EPYC).", "rev-vdW-DF2 search for a saddle and its ends in our DFT code, with the learned potential PET-MAD choosing the steps (87 atoms): 1,107 s on 16 vCPUs (AMD EPYC).", "rev-vdW-DF2 relaxation of a slab in our DFT code (80 atoms): 58 s on 16 vCPUs (Intel Xeon).", "rev-vdW-DF2 single point on a slab in our DFT code, with a search for lower electronic states, 3 runs (80 to 87 atoms): 29 to 641 s each on 16 vCPUs (AMD EPYC).", "r²SCAN+rVV10 single point on a slab in our DFT code, with a search for lower electronic states, 2 runs (80 to 87 atoms): 193 to 290 s each on 16 vCPUs (AMD EPYC, Intel Xeon).", "optB88-vdW single point on a slab in our DFT code, with a search for lower electronic states, 2 runs (80 to 87 atoms): 49 to 89 s each on 16 vCPUs (AMD EPYC).", "RPBE single point on a slab in our DFT code, with a search for lower electronic states, 2 runs (80 to 87 atoms): 56 to 75 s each on 16 vCPUs (AMD EPYC).", "searches for saddles and their ends with a learned potential, and not DFT (87 atoms): 27 s on one shared H100.", "rev-vdW-DF2 force constants of an adsorbate by finite differences in our DFT code, 2 runs (87 atoms): 490 to 491 s each on 16 vCPUs (AMD EPYC)."]}